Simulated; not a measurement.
{"formula": "CuMn3Cr2(PO4)6", "space_group": "P1", "property": "orbital make-up of the electronic states", "method": {"name": "r²SCAN+U (U = 3 eV on Cu, 1.7 eV on Mn and 1 eV on Cr), with Löwdin's projections of the states", "program": "our DFT code", "known_error": "In our tests on eleven compounds of Cr to Ni, VASP's U, which acts on other orbitals than our DFT code's, gave the d states 1 to 9 points more of the valence edge, in one made the lowest empty state another band's, and moved the d states' centre up by up to 0.4 eV and the anion's p down by up to 0.6 in the five where those were compared, while another choice of orbitals often changes a share by 10 to 60% of itself."}, "notes": ["Our DFT code projects the states on free atoms' orbitals, made orthogonal by Löwdin's method, and our own script averages over energy, so counts and shares are approximate.", "A shell's centre is the mean energy of the middle 80% of its filled states, over all its element's atoms, and its marks are the means around their 10% and 90% points. Its count includes its share of the bonds, so a formally empty shell has one too.", "What a shell has below the lowest energy that is counted, as in the 2s bands of N, O and F, is left out, so its count can be short.", "Energies are from the valence-band top, and states are counted down to −12 eV. A shell may have gaps between its marks, so its centre is a mean and needn't be a level. Weight in a distant band can pull a mark far out, and the centre too.", "The U lowers the filled states of the shell that it acts on and raises the empty ones, so these figures depend on its size.", "The shares of the highest filled and the lowest empty state are means over any states that are degenerate with them. Those within 0.3 eV can differ, since a flatter band nearby can outweigh that state.", "The rest of the states lies in shells that aren't named, such as most elements' outer s, or in no orbital, as between the atoms. Most metals' empty p shells aren't projected on, so their neighbours' counts and shares take in part of that weight.", "The remaining notes are on the crystal's structure and ground state.", "In our tests on ten oxides and oxychlorides of divalent Cu, the gap in r²SCAN with a U missed measured ones by 0.4 eV on average, and was from 1.0 too narrow to 0.4 too wide.", "r²SCAN+U can choose the wrong magnetic order, or give one to a crystal that really has none.", "Where Cu is beyond divalent, the gap and the moments can be false: r²SCAN with a U gave both to LaCuO₃, whose films are paramagnetic metals (Wang et al., arXiv:2504.07369, 2025).", "With a U, an order of the d orbitals can distort a crystal far more than it really does."], "caution": "The crystal's structure or ground state is in some doubt; see the notes after the results.", "structure": {"cell": {"a": 8.171, "b": 8.242, "c": 8.326, "alpha": 61.84, "beta": 62.66, "gamma": 61.97}, "sites": [["Cu", "1a", 0, 0, 0], ["Mn", "1a", 0.2108, 0.2034, 0.2148], ["Mn", "1a", 0.5049, 0.4914, 0.495], ["Mn", "1a", 0.7204, 0.6969, 0.714], ["Cr", "1a", 0.3622, 0.3443, 0.3552], ["Cr", "1a", 0.8605, 0.8468, 0.8569], ["P", "1a", 0.1133, 0.394, 0.7983], ["P", "1a", 0.3195, 0.8851, 0.608], ["P", "1a", 0.4037, 0.8075, 0.1084], ["P", "1a", 0.6115, 0.3015, 0.9014], ["P", "1a", 0.8071, 0.0919, 0.408], ["P", "1a", 0.9062, 0.5955, 0.3028], ["O", "1a", 0.0521, 0.2425, 0.8127], ["O", "1a", 0.1118, 0.4286, 0.2924], ["O", "1a", 0.1134, 0.8946, 0.7435], ["O", "1a", 0.1873, 0.3522, 0.9519], ["O", "1a", 0.2459, 0.8396, 0.0424], ["O", "1a", 0.271, 0.425, 0.5913], ["O", "1a", 0.3175, 0.0898, 0.4569], ["O", "1a", 0.3577, 0.9625, 0.1858], ["O", "1a", 0.3812, 0.7331, 0.5162], ["O", "1a", 0.4244, 0.5961, 0.2668], ["O", "1a", 0.4537, 0.2866, 0.1026], ["O", "1a", 0.4676, 0.8278, 0.7019], ["O", "1a", 0.5405, 0.3546, 0.7361], ["O", "1a", 0.6003, 0.2604, 0.4281], ["O", "1a", 0.61, 0.7907, 0.9648], ["O", "1a", 0.6863, 0.4528, 0.8709], ["O", "1a", 0.7472, 0.5164, 0.3506], ["O", "1a", 0.7662, 0.0964, 0.9134], ["O", "1a", 0.7848, 0.9405, 0.6152], ["O", "1a", 0.8229, 0.0307, 0.2589], ["O", "1a", 0.8755, 0.6638, 0.4542], ["O", "1a", 0.9224, 0.7415, 0.099], ["O", "1a", 0.9522, 0.601, 0.7867], ["O", "1a", 0.9678, 0.1582, 0.371]], "relaxed_in": "r²SCAN+U (U = 3 eV on Cu, 1.7 eV on Mn and 1 eV on Cr)", "starting_structure": "a calculated one from the Alexandria database"}, "values": {"filled_shells": {"Cu 3d": {"electrons_per_atom": 9.1, "centre_eV": -3.73, "lower_mark_eV": -6.2, "upper_mark_eV": -1.4}, "Mn 3d": {"electrons_per_atom": 4.8, "centre_eV": -4.28, "lower_mark_eV": -7.4, "upper_mark_eV": -1.2}, "Cr 3d": {"electrons_per_atom": 4.0, "centre_eV": -3.31, "lower_mark_eV": -6.7, "upper_mark_eV": -1.3}, "P 3p": {"electrons_per_atom": 1.0, "centre_eV": -6.11, "lower_mark_eV": -7.9, "upper_mark_eV": -2.9}, "O 2p": {"electrons_per_atom": 5.0, "centre_eV": -3.97, "lower_mark_eV": -7.8, "upper_mark_eV": -1.3}}, "shares_within_0.3_eV_of_the_valence_band_top_percent": {"O 2p": 50, "Mn 3d": 41, "P 3p": 1, "Cr 3d": 1, "Cu 3d": 1, "the rest": 6}, "shares_within_0.3_eV_of_the_conduction_band_bottom_percent": {"Mn 3d": 50, "O 2p": 33, "Cr 3d": 4, "Cu 3d": 2, "P 3p": 2, "the rest": 10}, "shares_of_the_highest_filled_state_percent": {"O 2p": 51, "Mn 3d": 41, "P 3p": 1, "Cr 3d": 1, "the rest": 6}, "shares_of_the_lowest_empty_state_percent": {"Mn 3d": 50, "O 2p": 32, "Cr 3d": 5, "Cu 3d": 2, "P 3p": 2, "the rest": 10}}, "ground_state": {"method": "r²SCAN+U", "program": "our DFT code", "energy_above_hull_meV_per_atom": 98, "magnetic_order": "antiferromagnetic"}, "notes_on_the_results": {"notes": ["The remaining notes are on the crystal's structure and ground state.", "The crystal's relaxation began in space group R3 with 36 atoms in the primitive cell, and didn't keep that symmetry.", "The electrons with a U may settle in several states, and this is the lowest that a search found in this cell."]}, "run_times": {"this_property": ["Our DFT code, r²SCAN+U single point with density of states (72 atoms, 48 k-points, 245-point k-mesh for the density of states, spin-polarised): 55 min on 16 vCPUs (AMD EPYC)."]}}